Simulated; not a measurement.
{"formula": "C9H9N3O6", "space_group": "P-1", "property": "Bader charges", "method": {"name": "r²SCAN+rVV10, with Bader's analysis of the density", "program": "our DFT code", "known_error": "In our tests on over 100 crystals, our DFT code's and VASP's mean charges of an element differed by 0.01 e in the median, and by about 0.3 e at most, in perchlorates, where our DFT code's match a calculation with all the electrons."}, "notes": ["Sites are numbered by element in the order of the structure's list, and are given only where an element's atoms differ by 0.05 e or more.", "A Bader charge is not an oxidation state: in a salt it's usually smaller, and in an alloy it also counts how the atoms share the space.", "Our own script averages the atoms' charges, and gives any maximum of the density on a bond between two like atoms of a non-metal or metalloid to those atoms.", "The remaining notes are on the crystal's structure and ground state.", "In a crystal of molecules, the gap in r²SCAN+rVV10 was typically 35 to 45% narrower than by G₀W₀ in our tests."], "values": {"mean_charges_e": {"C": 0.78, "H": 0.11, "O": -0.95, "N": -0.75}, "charges_of_unlike_sites_e": {"C1": 1.76, "C2": 1.66, "C3": 0.85, "C4": 0.38, "C5": 0.07, "C6": 0.36, "C7": 0.41, "C8": 0.46, "C9": 1.05, "H1": 0.1, "H2": 0.08, "H3": 0.07, "H4": 0.19, "H5": 0.08, "H6": 0.12, "H7": 0.2, "H8": 0.08, "H9": 0.07, "O1": -1.15, "O2": -1.14, "O3": -1.22, "O4": -0.46, "O5": -0.55, "O6": -1.22, "N1": 0.3, "N2": -1.21, "N3": -1.34}, "mean_basin_volumes_Å3": {"C": 7.9, "H": 5.8, "O": 15.5, "N": 11.5}}, "structure": {"cell": {"a": 4.692, "b": 10.393, "c": 11.04, "alpha": 106.14, "beta": 95.36, "gamma": 99.3}, "sites": [["C", "2i", 0.0274, 0.301, 0.0917], ["C", "2i", 0.0667, 0.8268, 0.7096], ["C", "2i", 0.1649, 0.3826, 0.6916], ["C", "2i", 0.1804, 0.8832, 0.087], ["C", "2i", 0.1882, 0.2827, 0.307], ["C", "2i", 0.2275, 0.3449, 0.217], ["C", "2i", 0.2776, 0.0045, 0.6351], ["C", "2i", 0.3099, 0.4997, 0.6733], ["C", "2i", 0.4675, 0.5527, 0.1659], ["H", "2i", 0.1376, 0.8319, 0.1589], ["H", "2i", 0.1648, 0.9899, 0.1196], ["H", "2i", 0.2271, 0.044, 0.5562], ["H", "2i", 0.2608, 0.5535, 0.6061], ["H", "2i", 0.3052, 0.0851, 0.7253], ["H", "2i", 0.3358, 0.313, 0.396], ["H", "2i", 0.302, 0.5446, 0.088], ["H", "2i", 0.3933, 0.8735, 0.0577], ["H", "2i", 0.4726, 0.9605, 0.6255], ["O", "2i", 0.029, 0.899, 0.6284], ["O", "2i", 0.0424, 0.1769, 0.0239], ["O", "2i", 0.1225, 0.6257, 0.9394], ["O", "2i", 0.2016, 0.8049, 0.3624], ["O", "2i", 0.221, 0.6526, 0.4622], ["O", "2i", 0.2878, 0.8469, 0.7845], ["N", "2i", 0.1021, 0.6975, 0.3816], ["N", "2i", 0.3024, 0.3501, 0.79], ["N", "2i", 0.4514, 0.4587, 0.2348]], "relaxed_in": "r²SCAN+rVV10", "starting_structure": "a measured one from the Crystallography Open Database"}, "ground_state": {"method": "r²SCAN+rVV10", "program": "our DFT code", "energy_above_hull_meV_per_atom": 393, "magnetic_order": "none"}, "notes_on_the_results": {"notes": ["The remaining notes are on the crystal's structure and ground state.", "Another structure of this formula, a measured one (COD 2206398) in space group Pc, made of separate C₆H₆O₄N₂ molecules, lies 245 meV per atom below the crystal."]}, "run_times": {"this_property": ["Our DFT code, r²SCAN+rVV10 single point with Bader charges (54 atoms, 90 k-points): 27 s on 16 vCPUs (AMD EPYC)."]}}